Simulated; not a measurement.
{"formula": "Mn8Si2B3", "space_group": "Pmmn", "property": "relaxed structure and formation energy", "method": {"name": "r²SCAN", "program": "dft", "known_error": "On magnetic metals in our tests, it missed measured formation enthalpies by 0.08 eV per atom and volumes by 2% on average. Its competing phases and elements may have used any of our builds. Put on one zero, their energies agreed within 0.13 meV per atom in nine of ten, but about one magnetic run in fifty ended in another state."}, "notes": ["A learned potential took the relaxation's first steps, and DFT finished it. No distortion of lower symmetry was looked for, except any that an order of spins or orbitals brings, so the crystal may be unstable against one.", "The hull is built from a list of measured and predicted phases of these elements, in the same method. Most of those were relaxed by a learned potential and then loosely by DFT, which in a few left the potential's cell as it was.", "In our tests the cohesive energies of 22 transition metals missed by 0.4 eV per atom on average, and a compound carries its elements' errors in proportion.", "The states at the Fermi level are averaged over about 0.1 eV.", "A label such as Mn1 counts that element's sites, in the structure's order.", "Our list of phases has no other structure of this formula, so none was compared.", "r²SCAN can give a metal moments that are too large, or that the real one lacks, and can choose the wrong order.", "r²SCAN's large moments on Mn made several metals' volumes over 5% too large in our tests."], "caution": "Some of these results are doubtful; see the notes after them.", "structure": {"origin_choice": 2, "cell": {"a": 3.014, "b": 15.229, "c": 6.136}, "sites": [["Mn", "2a", 0.25, 0.25, 0.0573], ["Mn", "2b", 0.25, 0.75, 0.2974], ["Mn", "4e", 0.25, 0.0302, 0.19], ["Mn", "4e", 0.25, 0.1086, 0.6459], ["Mn", "4e", 0.25, 0.664, 0.6538], ["Si", "4e", 0.25, 0.6252, 0.0384], ["B", "2a", 0.25, 0.25, 0.4732], ["B", "4e", 0.25, 0.5278, 0.5363]], "relaxed_in": "r²SCAN", "before_relaxation": {"source": "a calculated one from the Open Quantum Materials Database", "space_group": "Pmmn", "origin_choice": 2, "cell": {"a": 2.891, "b": 14.987, "c": 6.081}, "sites": [["Mn", "2a", 0.25, 0.25, 0.0617], ["Mn", "2b", 0.25, 0.75, 0.2936], ["Mn", "4e", 0.25, 0.0295, 0.1957], ["Mn", "4e", 0.25, 0.1083, 0.6407], ["Mn", "4e", 0.25, 0.6647, 0.6638], ["Si", "4e", 0.25, 0.6221, 0.0402], ["B", "2a", 0.25, 0.25, 0.4647], ["B", "4e", 0.25, 0.5303, 0.5399]]}}, "values": {"formation_energy_eV_per_atom": -0.319, "energy_above_hull_meV_per_atom": 65, "cohesive_energy_eV_per_atom": 4.45, "band_gap_eV": 0.0, "states_at_fermi_level_per_eV_per_atom": 0.37, "unenhanced_sommerfeld_coefficient_mJ_per_K2_per_mol_of_atoms": 0.88, "density_g_per_cm3": 6.23, "volume_Å3_per_atom": 10.83, "magnetic_order": "antiferromagnetic", "kind_of_order_is_decided_in_this_method": false, "net_moment_μB_per_formula_unit": 0.0, "dimensions_of_bonding": 3, "is_polar": false, "nearest_neighbours_Å": {"B–B": 1.78, "Mn–B": 2.06, "Mn–Si": 2.43}, "neighbours": {"Mn1": "4 Si at 2.50 Å, 1 B at 2.55 Å and 8 Mn (2 at 2.65, 4 at 2.67 and 2 at 3.01 Å)", "Mn2": "2 B at 2.06 Å (94° apart), 2 Si at 2.48 Å and 10 Mn (2 at 2.55, 6 at 2.65 and 2 at 3.01 Å)", "Mn3": "3 B (2 at 2.26 and 1 at 2.30 Å), 3 Si (2 at 2.52 and 1 at 2.54 Å) and 9 Mn at 2.71 to 3.04 Å", "Mn4": "4 B (1 at 2.18, 2 at 2.24 and 1 at 2.40 Å), 2 Si at 2.47 Å and 9 Mn at 2.52 to 3.04 Å", "Mn5": "3 B (2 at 2.14 and 1 at 2.20 Å), 1 Si at 2.43 Å and 10 Mn at 2.52 to 3.01 Å", "Si": "9 Mn at 2.43 to 2.54 Å", "B1": "9 Mn at 2.06 to 2.55 Å", "B2": "2 B at 1.78 Å (115° apart) and 7 Mn at 2.18 to 2.30 Å"}, "shortest_distances_of_other_pairs_Å": {"Si–Si": 3.01}, "lowest_mixture_of_other_formulas": [{"formula": "MnB", "space_group": "Pnma", "share_of_atoms": 0.462, "formation_energy_eV_per_atom": -0.468, "structure_is_from": "the Materials Project"}, {"formula": "Mn3Si", "space_group": "I4/mmm", "share_of_atoms": 0.385, "formation_energy_eV_per_atom": -0.283, "structure_is_from": "our own calculations"}, {"formula": "Mn5Si3", "space_group": "P6_3/mcm", "share_of_atoms": 0.154, "formation_energy_eV_per_atom": -0.378, "structure_is_from": "the Materials Project"}], "energy_above_that_mixture_meV_per_atom": 65}, "notes_on_the_results": {"notes": ["The formation energy is relative to antiferromagnetic δ-Mn (lower in r²SCAN than its usual form), diamond Si and α-rhombohedral B.", "The magnetic order is undecided, since the lowest states are too close to rank with confidence."]}, "run_times": {"relaxation_and_ground_state": ["The learned potential PET-OMat, first guess at the structure, which DFT may not use (26 atoms): 8 s on 4 vCPUs (Intel Xeon).", "r²SCAN single point, 47 runs (spin-polarised): from 21 s (26 atoms, 36 k-points) to 4.5 min (26 atoms, 336 k-points) on 4 vCPUs, summing to 88 min.", "r²SCAN single point, 11 runs (26 atoms, spin-polarised): from 15 s (160 k-points, light settings) to 53 s (140 k-points, light settings) on 16 vCPUs, summing to 5.0 min.", "r²SCAN single point (52 atoms, 168 k-points, spin-polarised): 5 s on one H100 GPU.", "r²SCAN relaxation (26 atoms, 160 k-points, spin-polarised, 7 steps): 5 s on one H100 GPU.", "r²SCAN relaxation, 4 runs (52 atoms, spin-polarised): from 75 s (84 k-points, 7 steps) to 18 min (84 k-points, 16 steps) on 16 vCPUs, summing to 22 min.", "r²SCAN relaxation (26 atoms, 140 k-points, spin-polarised, 6 steps): 3.3 min on 4 vCPUs (Intel Xeon 6975P-C).", "r²SCAN single point, with its SCF unconverged (52 atoms, 80 k-points, spin-polarised, light settings): 3.9 min on 16 vCPUs (AMD EPYC).", "r²SCAN single point (52 atoms, 80 k-points, spin-polarised, light settings): 8.2 min on 32 vCPUs (AMD EPYC).", "r²SCAN single point with band energies (52 atoms, 168 k-points, bands at 107 k-points, spin-polarised): 8 s on one H100 GPU.", "Together these used 19 vCPU-hours and 18 s of an H100."]}}